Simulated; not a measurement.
{"formula": "Ba2MnB6O12", "space_group": "R-3", "property": "surface energy and band edges", "of": {"face": "(0 0 0 1)", "termination": "half a plane of Mn, with B3O6 at 1.35 Å beneath it as cut"}, "method": {"name": "r²SCAN+U (U = 1.7 eV on Mn) on a slab", "program": "dft"}, "notes": ["The cut leaves half of one plane on each side, and a face that ends in a whole plane can have very different values.", "The cut breaks 6.8 Mn–O (2.22 Å) bonds per nm², for the two new faces together.", "With a U, the d or f electrons at a face may have several states, and no other was sought.", "The slab is bare and stoichiometric. A learned potential (PET-OMat) chose its cut and starting positions, from which r²SCAN+U relaxed it, with its middle held.", "The remaining notes are on the crystal's structure and ground state.", "In our tests on oxides of divalent Mn or Ni, the gap in r²SCAN with a U was mostly too narrow, by up to 1.8 eV.", "r²SCAN+U can choose the wrong magnetic order, or give one to a crystal that really has none."], "caution": "Some of these results are doubtful; see the notes after them.", "values": {"surface_energy_J_per_m2": null, "ionisation_energy_eV": null, "electron_affinity_eV": null}, "structure": {"cell": {"a": 7.118, "c": 16.92}, "sites": [["Ba", "6c", 0, 0, 0.2105], ["Mn", "3a", 0, 0, 0], ["B", "18f", 0.0522, 0.2217, 0.5874], ["O", "18f", 0.0022, 0.7598, 0.0828], ["O", "18f", 0.0497, 0.2133, 0.4113]], "relaxed_in": "r²SCAN+U (U = 1.7 eV on Mn)", "starting_structure": "a measured one from the Crystallography Open Database", "slab": {"atoms": 126, "thickness_A": 16.9, "surface_cell": {"a": 7.12, "b": 12.33, "gamma": 90.0}}}, "ground_state": {"method": "r²SCAN+U", "program": "dft", "energy_above_hull_meV_per_atom": 0, "magnetic_order": "ferromagnetic", "kind_of_order_is_decided_in_this_method": false}, "notes_on_the_results": {"notes": ["More than 3.5 Å below the face, neighbouring atoms move 0.5 Å against each other as the slab relaxes, so it may no longer be a piece of this crystal. So its figures are unreliable, and none is given as a value.", "The remaining notes are on the crystal's structure and ground state.", "The magnetic order is undecided, since the lowest states are too close to rank with confidence.", "The gap depends on the order: in r²SCAN+U and on the same k-points, another state, with opposed spins and no net moment, has a gap that is 0.10 eV wider."], "on_the_method": {"known_error": "None applies, since it gives no value."}}, "run_times": {"this_property": ["The learned potential PET-OMat, first guess at the structure, which DFT may not use (21 atoms): 8 s on 4 vCPUs (Intel Xeon).", "The learned potential PET-OMat, screening and relaxations of candidate slabs, 4 runs: from 3.6 min (at most 96 atoms, 1 face) to 7.9 min (at most 96 atoms, 9 faces) on 16 vCPUs (Intel Xeon), summing to 24 min.", "r²SCAN+U relaxation in a fixed cell, 8 runs (spin-polarised, cell with vacuum): from 16 s (42 atoms, 9 k-points, 6 steps) to 2.3 min (126 atoms, 6 k-points, 5 steps) on 16 vCPUs (AMD EPYC), summing to 11 min.", "r²SCAN+U single point, 11 runs (spin-polarised): from 15 s (42 atoms, 30 k-points) to 90 s (126 atoms, 6 k-points, cell with vacuum) on 16 vCPUs (AMD EPYC), summing to 7.0 min.", "r²SCAN+U single point, 4 runs (spin-polarised): from 24 s (21 atoms, 45 k-points) to 35 s (42 atoms, 4 k-points, cell with vacuum) on 4 vCPUs (AMD EPYC), summing to 2.0 min.", "r²SCAN+U single point with band energies, 4 runs (spin-polarised, cell with vacuum): from 39 s (63 atoms, 9 k-points, bands at 8 k-points) to 4.0 min (126 atoms, 6 k-points, bands at 17 k-points) on 16 vCPUs (AMD EPYC), summing to 10 min.", "r²SCAN+U single point with band energies (21 atoms, 3×3×3 k-mesh, bands at 1 k-point, spin-polarised): 14 s on 4 vCPUs (AMD EPYC).", "HSE06 single point with band energies (21 atoms, 3×3×3 k-mesh, bands at 1 k-point, spin-polarised): 29 s on 16 vCPUs (AMD EPYC).", "HSE06 single point, 3 runs (spin-polarised, cell with vacuum): from 9.0 min (42 atoms, 4 k-points) to 28 min (84 atoms, 2 k-points) on 16 vCPUs (AMD EPYC), summing to 51 min.", "Together these used 28 vCPU-hours.", "These runs were for 4 cuts of its faces together."]}}